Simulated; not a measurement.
{"formula": "C6H15BrN3NaO3", "space_group": "P31c", "property": "electric field gradients and quadrupole couplings", "method": {"name": "r²SCAN+rVV10", "program": "dft", "known_error": "In our tests on 74 crystals, 83 quadrupole couplings of various elements lay typically 10% from the measured ones, and within 25% four times in five, though small ones can be far off."}, "notes": ["The gradients are for atoms at rest. Vzz is the tensor's principal value of largest size. A coupling is the size of eQVzz/h, for the isotope's tabulated quadrupole moment Q (Stone, IAEA, INDC(NDS)-0833, 2021). A site's number counts its element's sites in the structure's order.", "Our tests had no ²H, and no ¹⁴N in a molecule. Where water or a CH₃, NH₃ or NH₄ group turns, a measured coupling is an average, and can be far smaller.", "The remaining notes are on the crystal's structure and ground state.", "The gap in r²SCAN+rVV10 is typically 20 to 30% too narrow, by our tests."], "caution": "Some of these results are doubtful; see the notes after them.", "structure": {"cell": {"a": 7.984, "c": 8.732}, "sites": [["Na", "2b", "1/3", "2/3", -0.0035], ["C", "6c", 0.1402, 0.4986, 0.4018], ["C", "6c", 0.1619, 0.6909, 0.3509], ["O", "6c", 0.1317, 0.6867, 0.1893], ["N", "6c", 0.0505, 0.3904, 0.8583], ["H", "6c", 0.0565, 0.2695, 0.886], ["H", "6c", 0.0601, 0.4, 0.7422], ["H", "6c", 0.0493, 0.708, 0.4087], ["H", "6c", 0.0913, 0.781, 0.166], ["H", "6c", 0.1461, 0.5043, 0.5274], ["Br", "2a", 0, 0, 0.1014]], "relaxed_in": "r²SCAN+rVV10", "starting_structure": "a measured one from the Crystallography Open Database"}, "values": {"sites": {"Na": {"Vzz_1e21_V_per_m2": -0.32, "asymmetry": 0.0, "isotope": "23Na", "quadrupole_coupling_size_MHz": 0.801, "highest_NQR_line_MHz": 0.401}, "C1": {"Vzz_1e21_V_per_m2": 1.88, "asymmetry": 0.14}, "C2": {"Vzz_1e21_V_per_m2": 3.64, "asymmetry": 0.08}, "O": {"Vzz_1e21_V_per_m2": -16.4, "asymmetry": 0.92, "isotope": "17O", "quadrupole_coupling_size_MHz": 10.2, "highest_NQR_line_MHz": 2.72}, "N": {"Vzz_1e21_V_per_m2": -8.88, "asymmetry": 0.24, "isotope": "14N", "quadrupole_coupling_size_MHz": 4.39, "highest_NQR_line_MHz": 3.55}, "H1": {"Vzz_1e21_V_per_m2": 3.46, "asymmetry": 0.13, "isotope": "2H", "quadrupole_coupling_size_MHz": 0.239, "highest_NQR_line_MHz": 0.187}, "H2": {"Vzz_1e21_V_per_m2": 3.66, "asymmetry": 0.12, "isotope": "2H", "quadrupole_coupling_size_MHz": 0.253, "highest_NQR_line_MHz": 0.197}, "H3": {"Vzz_1e21_V_per_m2": 2.6, "asymmetry": 0.07, "isotope": "2H", "quadrupole_coupling_size_MHz": 0.18, "highest_NQR_line_MHz": 0.138}, "H4": {"Vzz_1e21_V_per_m2": 3.63, "asymmetry": 0.16, "isotope": "2H", "quadrupole_coupling_size_MHz": 0.251, "highest_NQR_line_MHz": 0.198}, "H5": {"Vzz_1e21_V_per_m2": 2.67, "asymmetry": 0.04, "isotope": "2H", "quadrupole_coupling_size_MHz": 0.185, "highest_NQR_line_MHz": 0.141}, "Br": {"Vzz_1e21_V_per_m2": -4.74, "asymmetry": 0.0, "Vzz_axis": "along c", "isotope": "79Br", "quadrupole_coupling_size_MHz": 35.4, "highest_NQR_line_MHz": 17.7}}}, "ground_state": {"method": "r²SCAN+rVV10", "program": "dft", "energy_above_hull_meV_per_atom": 130, "magnetic_order": "none"}, "notes_on_the_results": {"notes": ["By Löwdin's projections, Br's p orbital along the axis of Vzz holds 1.92 electrons, and the two across it 1.86 each on average. These counts move charge from anions to cations, so they compare only between sites with like neighbours, and to about 0.03 electron. In our tests an imbalance of under 0.2 electron followed the gradient poorly.", "Where the asymmetry is near 1, Vzz's sign and axis say little."]}, "run_times": {"this_property": ["r²SCAN+rVV10 single point with electric field gradients (58 atoms, 96 k-points): 17 s on 16 vCPUs (AMD EPYC).", "r²SCAN+rVV10 single point (58 atoms, 96 k-points): 28 s on 16 vCPUs (AMD EPYC).", "Together these used 12 vCPU-minutes."]}}